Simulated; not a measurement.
{"molecule": "YCl3", "what": "The cross section and rate for the ionisation of yttrium trichloride by electrons, with its polarisability, in the gas", "formula": "Cl3Y", "about": "Each species is calculated as one molecule in vacuum, in its lowest form found. Molecules are chosen to fill series, and some have never been made.", "series": ["The ions of MCl3, in the gas", "The ions of YCl2X, in the gas", "The ions of YX3, in the gas", "The ions of YH₃₋ₙClₙ, in the gas", "The ions of YMe₃₋ₙClₙ, in the gas", "The ions of YEt₃₋ₙClₙ, in the gas", "The ions of Y(vinyl)₃₋ₙClₙ, in the gas", "The ions of Y(SiH3)₃₋ₙClₙ, in the gas", "The ions of YF₃₋ₙClₙ, in the gas", "The ions of YClₙ, in the gas", "The ions of YCl₃₋ₙBrₙ, in the gas", "The ions of YCl₃₋ₙIₙ, in the gas", "The ions of YCl₃₋ₙ(NCO)ₙ, in the gas", "The ions of YCl₃₋ₙ(NHMe)ₙ, in the gas", "The ions of YCl₃₋ₙ(NMe2)ₙ, in the gas", "The ions of YCl₃₋ₙ(OMe)ₙ, in the gas", "The ions of YCl₃₋ₙ(OEt)ₙ, in the gas", "The ions of YCl₃₋ₙ(SH)ₙ, in the gas", "The ions of YCl₃₋ₙ(SMe)ₙ, in the gas"], "method": {"structure": "The lowest form found of the neutral, a singlet, from starts that the learned potential OrbMol-v2 proposed. It was relaxed in ωB97X-D3(BJ), in PySCF.", "cross_section": "The binary-encounter-Bethe (BEB) model of Kim and Rudd (Phys. Rev. A 50, 3954), a formula with no fitted constant, on the binding and kinetic energies of Hartree–Fock orbitals from PySCF 2.15.1. Those are in def2-TZVP. The level with the largest share (95%) of the orbital that ωB97X-D3(BJ)'s ion lacks is moved to ωB97M-V's vertical ionisation energy, as is any that lies above that, and the others keep Hartree–Fock's energies, which are often too deep. The rates depend strongly on those levels, so they're rougher than the peak. It's the total over all the ions that a collision gives, but leaves out excitation followed by autoionisation. Orbitals of like energies are listed together. Atoms beyond Ne have that basis uncontracted, and SBKJC core potentials, after Huo and Kim (Chem. Phys. Lett. 319, 576). Ionisation from those cores is left out.", "on_G₀W₀'s_levels": "The same sum, on ωB97X-D3(BJ)'s orbitals in that basis, with their binding energies from PySCF's G₀W₀ (density-fitted, by analytic continuation), and with no level moved. Each estimates a band of the photoelectron spectrum, without spin–orbit coupling, though beyond about 20 eV a real band often breaks up into satellites. Levels that DFT puts deeper than 40 eV only keep DFT's energies, and are marked so. A level's make-up is Löwdin's, in the free atoms' orbitals.", "dipole_and_polarisability": "ωB97M-V without its VV10 term, in PySCF, with all electrons in x2c-TZVPPall and diffuse functions. The polarisability is the electronic part alone, from the dipole in small static fields."}, "checks_against_measurements": ["On 1 measured peak cross section of a transition metal's compound, BEB on Hartree–Fock's levels is off by 0.30 Å² (2.0%), but that is too few to judge. BEB on G₀W₀'s levels is off by 9.7%.", "The rates, and the cross sections away from the peak, aren't checked.", "On 23 measured first photoelectron bands of transition metals' compounds (mostly closed shells), G₀W₀ is off by a mean of 0.25 eV (2.6%) and at most 0.7 eV, which passes the limit of 5% that was set beforehand. Their deeper levels aren't checked.", "On 16 measured polarisabilities (of hydrides, halides, three metallocenes and OsO4), ωB97M-V is off by a mean of 0.31 Å³ (3.6%), which passes the limit of 6% that was set beforehand, as do its trends. It had no case like this one, so this counts as unchecked."], "vertical_ionisation_energy_eV": {"ωB97M-V": 11.57, "PBE0-D3(BJ)": 10.98, "r²SCAN-D4": 10.68, "B2GP-PLYP-D3(BJ)": 11.35, "CCSD(T)": 11.66}, "Hartree–Fock_orbitals_[binding_eV,kinetic_eV,electrons]": [[12.4, 22.8, 2, "moved to the ionisation energy"], [12.7, 22.2, 10], [13.4, 24.2, 4], [13.9, 23.2, 2], [28.5, 16.9, 4], [29.0, 14.7, 2], [37.7, 35.3, 6], [62.8, 24.4, 2]], "BEB_cross_section_Å²": {"12 eV": 0.0465, "15 eV": 1.73, "20 eV": 5.22, "30 eV": 9.32, "50 eV": 12.5, "70 eV": 13.1, "100 eV": 12.6, "200 eV": 9.74, "500 eV": 5.61, "1000 eV": 3.37}, "its_peak": {"eV": 70, "Å²": 13.1}, "BEB_rate_coefficient_for_Maxwellian_electrons_m³_per_s": {"kT = 2 eV": {"value": 2.1e-16, "with_the_methods'_highest_and_lowest_ionisation_energies": [2.1e-16, 2.5e-16]}, "kT = 3 eV": {"value": 2.2e-15, "with_the_methods'_highest_and_lowest_ionisation_energies": [2.2e-15, 2.5e-15]}, "kT = 5 eV": {"value": 1.7e-14, "with_the_methods'_highest_and_lowest_ionisation_energies": [1.7e-14, 1.8e-14]}, "kT = 10 eV": {"value": 9.2e-14, "with_the_methods'_highest_and_lowest_ionisation_energies": [9.2e-14, 9.6e-14]}}, "on_G₀W₀'s_levels": {"G₀W₀_levels_[binding_eV,kinetic_eV,electrons,make-up]": [[11.7, 23.1, 2, "100% Cl 3p"], [12.0, 22.6, 10, "93% Cl 3p"], [12.6, 24.2, 4, "83% Cl 3p"], [13.1, 23.4, 2, "88% Cl 3p"], [24.1, 16.7, 4, "91% Cl 3s"], [24.3, 14.8, 2, "85% Cl 3s"], [34.3, 35.5, 6, "97% Y 4p"], [55.7, 24.5, 2, "99% Y 4s", "DFT's"]], "BEB_cross_section_Å²": {"12 eV": 0.042, "15 eV": 2.45, "20 eV": 6.19, "30 eV": 10.7, "50 eV": 14.1, "70 eV": 14.6, "100 eV": 13.9, "200 eV": 10.7, "500 eV": 6.09, "1000 eV": 3.65}, "its_peak": {"eV": 68, "Å²": 14.6}, "BEB_rate_coefficient_for_Maxwellian_electrons_m³_per_s": {"kT = 2 eV": 2.9e-16, "kT = 3 eV": 2.9e-15, "kT = 5 eV": 2.1e-14, "kT = 10 eV": 1.1e-13}, "agreement": "Its first level, at 11.71 eV, is 1% above ωB97M-V's vertical ionisation energy. Its peak is 12% above that on Hartree–Fock's levels, and its rate at kT = 3 eV is 30% above theirs."}, "in_ωB97M-V": {"dipole_moment_D": 0.01, "mean_polarisability_Å³": 11.7}, "atoms_in_ωB97X-D3(BJ)_Å": "Y 0.000 0.000 0.000; Cl -0.497 -0.156 -2.376; Cl 1.726 1.525 0.783; Cl -1.231 -1.364 1.594", "run_times": ["ωB97X-D3(BJ) relaxations of a neutral species, with its vibrations, and its single points in four functionals and with spin–orbit coupling, and its ions at that structure, its Hartree–Fock orbitals and its dipole in small fields, in PySCF (4 atoms): 371 s on 4 vCPUs (AMD EPYC).", "ωB97X-D3(BJ) single points of a neutral and its cation, with the neutral's Hartree–Fock orbitals and G0W0 levels, in PySCF (4 atoms): 45 s on 4 vCPUs (Intel Xeon)."]}